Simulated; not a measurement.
{"series": "Ions by the loss of OH from InClₙ(OH), in the gas", "what_changes": "the number of Cl ligands, n", "about": "These values are gathered from the members' own records, and the series may have further members that aren't given here. A pair of members is compared in the methods that have both. The methods disagree on it if two put it in opposite orders, each by more than any stated margin, and it's otherwise too close to tell if one is within that margin. Signs are counted likewise. A percentage is null where the mean size is within the margin. Agreement between methods doesn't show that they're right.", "quantities": [{"quantity": "the threshold at 0 K of dissociative attachment, with the electron on what is lost, in eV", "methods_and_checks": ["A threshold is the least energy that an electron has to bring for the parts at rest, with no barrier or resonance calculated, and a negative one means that the step gives out energy. Single points in PySCF, in a triple-zeta basis with diffuse functions (quadruple zeta for CCSD(T)), on ωB97X-D3(BJ) structures, with a shared spin–orbit shift and, unless the value is vertical, zero-point energy. A member may never have been made. Each ion has the lowest form that any start reached. Other isomers weren't searched for, and may lie lower. Thresholds of attachment aren't checked against measurements."], "members": [{"member": "e⁻ + In(OH) → In + OH⁻", "ωB97M-V": 2.29, "PBE0-D3(BJ)": 2.3, "r²SCAN-D4": 2.35, "B2GP-PLYP-D3(BJ)": 2.3, "CCSD(T)": 2.27}, {"member": "e⁻ + InCl(OH) → InCl + OH⁻", "ωB97M-V": -0.09, "PBE0-D3(BJ)": 0.02, "r²SCAN-D4": 0.13, "B2GP-PLYP-D3(BJ)": -0.19, "CCSD(T)": -0.19}, {"member": "e⁻ + InCl2(OH) → InCl2 + OH⁻", "ωB97M-V": 1.77, "PBE0-D3(BJ)": 1.73, "r²SCAN-D4": 1.71, "B2GP-PLYP-D3(BJ)": 1.7, "CCSD(T)": 1.78}], "agreement": {"margin": 0.05, "all methods": {"on_each_member's_sign": {"agree": 2, "disagree": 1}, "on_each_pair's_order": {"agree": 3, "disagree": 0}}, "PBE0-D3(BJ) against ωB97M-V": {"on_each_member's_sign": {"agree": 2, "disagree": 0, "too_close_to_tell": 1}, "on_each_pair's_order": {"agree": 3, "disagree": 0}, "mean_difference": 0.0267, "mean_absolute_difference_as_percent_of_the_mean_size": 3.9, "mean_absolute_difference_in_changes_between_members_as_percent_of_their_mean_size": 6.3}, "r²SCAN-D4 against ωB97M-V": {"on_each_member's_sign": {"agree": 2, "disagree": 1}, "on_each_pair's_order": {"agree": 3, "disagree": 0}, "mean_difference": 0.0733, "mean_absolute_difference_as_percent_of_the_mean_size": 8.2, "mean_absolute_difference_in_changes_between_members_as_percent_of_their_mean_size": 11.8}, "B2GP-PLYP-D3(BJ) against ωB97M-V": {"on_each_member's_sign": {"agree": 3, "disagree": 0}, "on_each_pair's_order": {"agree": 3, "disagree": 0}, "mean_difference": -0.0533, "mean_absolute_difference_as_percent_of_the_mean_size": 4.3, "mean_absolute_difference_in_changes_between_members_as_percent_of_their_mean_size": 4.6}, "CCSD(T) against ωB97M-V": {"on_each_member's_sign": {"agree": 3, "disagree": 0}, "on_each_pair's_order": {"agree": 3, "disagree": 0}, "mean_difference": -0.0367, "mean_absolute_difference_as_percent_of_the_mean_size": 3.1, "mean_absolute_difference_in_changes_between_members_as_percent_of_their_mean_size": 4.6}}}, {"quantity": "the threshold at 0 K of dissociative ionisation, in eV", "methods_and_checks": ["A threshold is the least energy that an electron has to bring for the parts at rest, with no barrier or resonance calculated, and a negative one means that the step gives out energy. Single points in PySCF, in a triple-zeta basis with diffuse functions (quadruple zeta for CCSD(T)), on ωB97X-D3(BJ) structures, with a shared spin–orbit shift and, unless the value is vertical, zero-point energy. A member may never have been made. Each ion has the lowest form that any start reached. Other isomers weren't searched for, and may lie lower. The check that follows covers only the members that are marked as within it. On 16 measured thresholds of dissociative ionisation (of halomethanes, three hydrides and three carbonyls), ωB97M-V is off by a mean of 0.25 eV (2.1%), which passes the limit of 3% that was set beforehand, as do its trends."], "members": [{"member": "e⁻ + In(OH) → In⁺ + OH + 2 e⁻", "ωB97M-V": 9.76, "PBE0-D3(BJ)": 9.7, "r²SCAN-D4": 9.88, "B2GP-PLYP-D3(BJ)": 9.77, "CCSD(T)": 9.8}, {"member": "e⁻ + InCl2(OH) → InCl2⁺ + OH + 2 e⁻", "ωB97M-V": 11.57, "PBE0-D3(BJ)": 11.45, "r²SCAN-D4": 11.56, "B2GP-PLYP-D3(BJ)": 11.56, "CCSD(T)": 11.68}], "agreement": {"margin": 0.05, "all methods": {"on_each_member's_sign": {"agree": 2, "disagree": 0}, "on_each_pair's_order": {"agree": 1, "disagree": 0}}, "PBE0-D3(BJ) against ωB97M-V": {"on_each_member's_sign": {"agree": 2, "disagree": 0}, "on_each_pair's_order": {"agree": 1, "disagree": 0}, "mean_difference": -0.09, "mean_absolute_difference_as_percent_of_the_mean_size": 0.8, "mean_absolute_difference_in_changes_between_members_as_percent_of_their_mean_size": 3.3}, "r²SCAN-D4 against ωB97M-V": {"on_each_member's_sign": {"agree": 2, "disagree": 0}, "on_each_pair's_order": {"agree": 1, "disagree": 0}, "mean_difference": 0.055, "mean_absolute_difference_as_percent_of_the_mean_size": 0.6, "mean_absolute_difference_in_changes_between_members_as_percent_of_their_mean_size": 7.2}, "B2GP-PLYP-D3(BJ) against ωB97M-V": {"on_each_member's_sign": {"agree": 2, "disagree": 0}, "on_each_pair's_order": {"agree": 1, "disagree": 0}, "mean_difference": 0.0, "mean_absolute_difference_as_percent_of_the_mean_size": 0.1, "mean_absolute_difference_in_changes_between_members_as_percent_of_their_mean_size": 1.1}, "CCSD(T) against ωB97M-V": {"on_each_member's_sign": {"agree": 2, "disagree": 0}, "on_each_pair's_order": {"agree": 1, "disagree": 0}, "mean_difference": 0.075, "mean_absolute_difference_as_percent_of_the_mean_size": 0.7, "mean_absolute_difference_in_changes_between_members_as_percent_of_their_mean_size": 3.9}}}, {"quantity": "the threshold at 0 K of dissociative attachment, with the electron on what remains, in eV", "methods_and_checks": ["A threshold is the least energy that an electron has to bring for the parts at rest, with no barrier or resonance calculated, and a negative one means that the step gives out energy. Single points in PySCF, in a triple-zeta basis with diffuse functions (quadruple zeta for CCSD(T)), on ωB97X-D3(BJ) structures, with a shared spin–orbit shift and, unless the value is vertical, zero-point energy. A member may never have been made. Each ion has the lowest form that any start reached. Other isomers weren't searched for, and may lie lower. Thresholds of attachment aren't checked against measurements."], "members": [{"member": "e⁻ + In(OH) → In⁻ + OH", "note": "One determinant may give only part of the spin–orbit lowering of the free In⁻, so thresholds that produce it may be too high.", "ωB97M-V": 3.76, "PBE0-D3(BJ)": 3.51, "r²SCAN-D4": 3.51, "B2GP-PLYP-D3(BJ)": 3.8, "CCSD(T)": 3.74}, {"member": "e⁻ + InCl2(OH) → InCl2⁻ + OH", "ωB97M-V": 0.17, "PBE0-D3(BJ)": 0.1, "r²SCAN-D4": 0.13, "B2GP-PLYP-D3(BJ)": 0.09, "CCSD(T)": 0.2}], "agreement": {"margin": 0.05, "all methods": {"on_each_member's_sign": {"agree": 2, "disagree": 0}, "on_each_pair's_order": {"agree": 1, "disagree": 0}}, "PBE0-D3(BJ) against ωB97M-V": {"on_each_member's_sign": {"agree": 2, "disagree": 0}, "on_each_pair's_order": {"agree": 1, "disagree": 0}, "mean_difference": -0.16, "mean_absolute_difference_as_percent_of_the_mean_size": 8.1, "mean_absolute_difference_in_changes_between_members_as_percent_of_their_mean_size": 5.0}, "r²SCAN-D4 against ωB97M-V": {"on_each_member's_sign": {"agree": 2, "disagree": 0}, "on_each_pair's_order": {"agree": 1, "disagree": 0}, "mean_difference": -0.145, "mean_absolute_difference_as_percent_of_the_mean_size": 7.4, "mean_absolute_difference_in_changes_between_members_as_percent_of_their_mean_size": 5.8}, "B2GP-PLYP-D3(BJ) against ωB97M-V": {"on_each_member's_sign": {"agree": 2, "disagree": 0}, "on_each_pair's_order": {"agree": 1, "disagree": 0}, "mean_difference": -0.02, "mean_absolute_difference_as_percent_of_the_mean_size": 3.1, "mean_absolute_difference_in_changes_between_members_as_percent_of_their_mean_size": 3.3}, "CCSD(T) against ωB97M-V": {"on_each_member's_sign": {"agree": 2, "disagree": 0}, "on_each_pair's_order": {"agree": 1, "disagree": 0}, "mean_difference": 0.005, "mean_absolute_difference_as_percent_of_the_mean_size": 1.3, "mean_absolute_difference_in_changes_between_members_as_percent_of_their_mean_size": 1.4}}}]}